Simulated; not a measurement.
{"formula": "Y3Rh9Sn3P2", "space_group": "P-62m", "property": "optical response and colour of a metal", "method": {"name": "r²SCAN", "program": "dft", "known_error": "In our tests on 21 metals, its reflectance near 633 nm missed the measured one by 4 percentage points in the median, but by 19 to 28 in copper, TiN and AuAl₂, and in an earlier test by 38 in VN."}, "notes": ["The spectrum is that of independent particles, without local fields or spin–orbit coupling. The free electrons' damping isn't calculated, but taken as 0.1 eV. The transitions between bands are smeared by 0.1 eV, and their lifetimes, which would smooth peaks and dips, are left out.", "A reflectance is a flat surface's at normal incidence, and the colour is that of its mirror reflection in daylight. They and ε are means over polarisations. The film is free-standing and has that mean ε, and the sunlight is AM1.5G. The sphere is far smaller than the wavelength, and a value for a range is a mean over photon energy.", "The lowest plasmon is taken as the first energy at which ε₁ rises through zero with an ε₂ under 2, or under 5 if that zero is sharp. The strongest peak of energy loss can lie far higher. Over 8 eV ε₁ often grazes zero, so the plasmon can be many eV wide, and another zero could have counted. Its energy hasn't been tested against measurement."], "structure": {"cell": {"a": 9.664, "c": 3.531}, "sites": [["Y", "3f", 0.3988, 0, 0], ["Rh", "3g", 0.1652, 0, 0.5], ["Rh", "6k", 0.1858, 0.6997, 0.5], ["Sn", "3f", 0.76, 0, 0], ["P", "2c", "1/3", "2/3", 0]], "relaxed_in": "r²SCAN", "starting_structure": "a guess, made by putting other elements into another crystal's structure, and relaxing or resizing it with learned potentials"}, "values": {"unscreened_plasma_energy_of_free_electrons_eV": 3.29, "least_unscreened_plasma_energy_over_polarisations_eV": 1.8, "polarisation_of_plasmon_and_onset": "along c", "lowest_plasmon_eV": 17.81, "interband_onset_eV": null, "reflectance_percent": {"450 nm": 47, "550 nm": 49, "633 nm": 54, "650 nm": 55}, "permittivity_at_633_nm": {"ε1": 1.4, "ε2": 19}, "interband_ε2": {"0.5 eV": 50, "0.75 eV": 31, "1 eV": 29, "1.25 eV": 27, "1.5 eV": 21, "2 eV": 18, "3 eV": 14, "5 eV": 9.4}, "colour_CIELAB": {"L*": 76, "a*": 2, "b*": 3, "C*": 4}, "sunlight_absorbed_by_an_opaque_piece_percent": 45, "daylight_through_a_10_nm_film_percent": 26, "width_of_hyperbolic_range_eV": 0.0, "absorption_of_a_small_sphere_in_water_um2_per_um3": {"400 to 700 nm": 15, "700 to 1350 nm": 4.8}, "mean_interband_ε2_from_800_to_2500_nm": 30}, "ground_state": {"method": "r²SCAN", "program": "dft", "energy_above_hull_meV_per_atom": 0, "magnetic_order": "none"}, "notes_on_the_results": {"notes": ["The free electrons' plasma energy is 3.29 eV (1.8 across c and 5.1 along c). The plasmon is given for light polarised along c, where the crystal conducts best. That polarisation's ε₁ first rises through zero at 2.90 eV, but with an ε₂ of 10 that is too damped to count as a plasmon. The lowest zero that is sharp, or has little loss, is the plasmon at 17.81 eV.", "For light polarised along c, the ε₂ of the transitions between bands is already over 1 at 0.3 eV, the lowest energy that is looked at, so no onset is given. A clear window, in which it stays under 1 just above the plasmon, is looked for only where the plasmon lies under 5 eV.", "At 633 nm, by axis, ε is 5.4 + 21i across c and −6.7 + 14i along c. Depending on the polarisation, it reflects 51% across c and 59% along c, a contrast of 8 points.", "The absorption of a small sphere of it in water has no strong, clear peak between 0.5 and 5 eV, but rises to 48 μm² per μm³ by 5 eV. The sphere's plasmon needs ε₁ near −3.5 and a small ε₂.", "From 0.56 eV to 2.90 eV, ε₁ is negative for one polarisation and positive for another, and that is the widest of several such stretches. But to count as hyperbolic it has to be larger in size than ε₂ in both, and no such range is 0.05 eV wide. Within that stretch it comes nearest at 1.61 eV, where ε is 10 + 18i across c and −13 + 23i along c."]}, "run_times": {"this_property": ["r²SCAN single point with independent-particle optics (17 atoms, 300 k-points, 267 bands, k·p interpolation between the k-points): 2.4 min on 4 vCPUs (AMD EPYC)."]}}